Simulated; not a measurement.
{"formula": "InAl7N8", "space_group": "Cm", "property": "a calculation that gave no result", "of": {"calculation": "a search for hops in a learned potential", "settings": {"ion": "Al", "by": "interstitial"}}, "method": {"name": "a search for hops in a learned potential, for the crystal as relaxed in r²SCAN", "program": "UPET 0.3.1, and the DFT code"}, "notes": ["The remaining notes are on the crystal's structure and ground state.", "The gap in r²SCAN is typically 20 to 30% too narrow, by our tests."], "structure": {"cell": {"a": 10.17, "b": 6.314, "c": 7.463, "beta": 132.77}, "sites": [["In", "2a", 0, 0, 0], ["Al", "2a", 0.0872, 0, 0.6678], ["Al", "2a", 0.5007, 0, 0.0077], ["Al", "2a", 0.5767, 0, 0.6676], ["Al", "4b", 0.2497, 0.2528, 0.5039], ["Al", "4b", 0.3372, 0.2498, 0.1753], ["N", "2a", 0.2086, 0, 0.0022], ["N", "2a", 0.277, 0, 0.6696], ["N", "2a", 0.6919, 0, 0.0059], ["N", "2a", 0.7505, 0, 0.6437], ["N", "4b", 0.0273, 0.2674, 0.1858], ["N", "4b", 0.4389, 0.2528, 0.5055]], "relaxed_in": "r²SCAN", "starting_structure": "an ordered model of a disordered alloy, made by putting other elements into a structure from the Materials Project or the Crystallography Open Database and relaxing it with the learned potential PET-OMat"}, "ground_state": {"method": "r²SCAN", "program": "dft", "energy_above_hull_meV_per_atom": 46, "magnetic_order": "none"}, "notes_on_the_results": {"notes": ["No barrier is given for interstitial Al, since the search in the learned potential failed to reach the saddle of a hop that may decide the barrier, and a second search, in PET-OMat, gave no sound path either. So DFT had no sound path to calculate. The search ran in the learned potential PET-MAD, in a supercell of 64 atoms that repeats every 9.8 Å, with the crystal's lattice held. The interstitial and its saddles were then relaxed again in a cell of 320 atoms (15.0 Å), whose energies are given. The potential has no notion of charge. The interstitial can rest in several forms. Form A is a pair of Al atoms 2.48 Å apart that share one Al2 site. Form B, which is 0.26 eV higher, is at (0.00, 0.50, 0.33), with 4 N at 1.86 to 2.12 Å, 2 more N at 2.31 Å and 6 Al at 2.32 to 2.57 Å. Form C, which is 0.23 eV higher, is a pair of Al atoms 2.47 Å apart that share one Al5 site. Energies are counted from the interstitial's lowest form. The interstitial's lowest hops are one from form C to form B, of 0.94 Å, with its saddle at 0.35 eV; one from form A to form C, in which 3 atoms move together, by 5.16, 1.72 and 0.89 Å, at 0.38 eV (3.27 in the smaller cell); one from form A to form C, in which 4 atoms move together, by 2.36, 2.20, 0.94 and 0.89 Å, at 1.61 eV; one from form A to form C, in which 3 atoms move together, by 1.72, 1.72 and 0.89 Å, at 1.66 eV; one from form A to form A, in which 4 atoms move together, by 2.52, 2.36, 1.78 and 0.89 Å, at 2.03 eV. Of 80 candidate hops, 52 were followed to a saddle, and 10 of those proved to be several hops in a row. As the potential relaxes them, without DFT, the hops that it followed to a saddle cross the crystal in the (2 0 −1) plane at 1.61 eV, which fails a check and may be far off. That figure doesn't count as a value. Halfway along, and roughly relaxed by the potential in the smaller cell, one hop whose saddle wasn't reached lies at 2.46 eV. The search broke down there, so that is no result. Its band had its highest image at 16.22 eV when given up, which is no result either. The search was then repeated with PET-OMat as the potential. As the potential relaxes them, without DFT, the hops that it followed to a saddle cross the crystal in the (2 0 −1) plane at 1.10 eV, which is at best an upper limit. That figure doesn't count as a value. Halfway along, and roughly relaxed by the potential in the smaller cell, one hop whose saddle wasn't reached lies at 0.35 eV (though its saddle is probably over 0.41). The search broke down there, so that is no result. Its band had its highest image at 49.01 eV when given up, which is no result either. Every barrier, place, length and energy here, but the perfect crystal's, comes from structures that the learned potential relaxed and DFT didn't. Fixed settings of the search for hops, unless a run says otherwise: BFGS relaxes the defect's forms to 0.015 eV/Å or for 150 steps, whichever comes first. A band starts with 5 to 9 images between its ends, and has springs of 1 eV/Å² and the improved tangent. FIRE moves it to 0.3 eV/Å or for 25 steps, and then, with its top image climbing and looser limits for the others, to 0.04 eV/Å or for 80 steps. A band that passes a resting place is split there. A top image that hasn't settled is then moved on its own, by BFGS. A hop is given up if its ends relax to other places, if over 0.12 eV/Å is left on its top image, or if an atom jumps over 2.2 Å between images. In a larger cell BFGS relaxes each form and saddle to 0.01 eV/Å or for 110 steps, with a saddle kept from moving along its band. Any band still running 120 minutes into the search is stopped, and so is any relaxation at 180 minutes. Within one search, any second potential only recalculates the energies, with no atom moved, and its figures aren't given here.", "In hindsight, the atoms don't move in step in the hops whose moves are 5.16, 1.72 and 0.89 Å; and 2.36, 2.20, 0.94 and 0.89 Å; and 1.72, 1.72 and 0.89 Å; and 2.52, 2.36, 1.78 and 0.89 Å, though they're said to move together. At the top of each path, at least one of them has under a third of the fastest one's pace, for the length of its move."]}, "run_times": {"this_calculation": ["The learned potential PET-MAD, relaxations and nudged elastic bands for an interstitial's hops (65 atoms, at least 52 paths, minima and saddles relaxed again with 321 atoms): 2.1 h on 16 vCPUs (AMD EPYC).", "The learned potential PET-OMat, relaxations and nudged elastic bands for an interstitial's hops (65 atoms, at least 19 paths, minima and saddles relaxed again with 321 atoms): 80 min on 16 vCPUs (AMD EPYC).", "Together these used 55 vCPU-hours."]}}